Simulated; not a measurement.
{"formula": "Lu2Si2O7", "space_group": "C2/m", "property": "point defect", "of": {"defect": "Al on Si's site"}, "method": {"name": "r²SCAN supercell at one k-point, searched from several starting structures in PBEsol, corrected for its size, and set against HSE06's band edges, with the energies of the states that are stable or nearly so from a larger supercell of 132 atoms", "program": "VASP 6.6.1, with our DFT code for the band edges and the permittivity, and pydefect 0.10.1 for the correction", "known_error": "Twenty-four acceptors' levels were 0.26 eV from measured ones on average, and mostly too deep; formation energies were 0.5 eV off for Schottky and Frenkel pairs, nearly all in halides, and a like calculation of neutral oxygen vacancies was 0.8 eV off; those tests had no larger supercell, with which 21 acceptors' error fell from 0.22 to 0.16 eV."}, "notes": ["Charges from +3 to −1 were calculated, in a supercell of 66 atoms whose images lie 9.5 Å apart. There, at one mean-value k-point, away from Γ, VASP relaxed 28 defect structures with PBEsol, and then, with r²SCAN, the best at each charge that the defect held. A relaxation stops, often at its first step in the second functional, once it is predicted to gain under 4 meV more in the first or 8 meV in the second, and that gain is counted. One that runs out of steps may have up to 50 meV left. The size correction (after Kumagai and Oba) uses a static permittivity of 7.8 to 9.3 by axis.", "The remaining notes are on the crystal's structure and ground state.", "The gap in r²SCAN is typically 20 to 30% too narrow, by our tests."], "caution": "Some of these results are doubtful; see the notes after them.", "structure": {"cell": {"a": 6.758, "b": 8.831, "c": 4.727, "beta": 102.09}, "sites": [["Lu", "4g", 0, 0.3076, 0], ["Si", "4i", 0.22, 0, 0.4113], ["O", "2c", 0, 0, 0.5], ["O", "4i", 0.3846, 0, 0.7153], ["O", "8j", 0.2362, 0.1515, 0.2197]], "relaxed_in": "r²SCAN", "starting_structure": "a measured one from the Crystallography Open Database"}, "values": {"host_band_gap_eV": 6.54, "stable_charges": null, "transition_levels": [{"charges": "+2/+1", "above_valence_band_eV": null, "below_conduction_band_eV": null}, {"charges": "+1/0", "above_valence_band_eV": null, "below_conduction_band_eV": null}, {"charges": "0/-1", "above_valence_band_eV": 1.35, "below_conduction_band_eV": 5.19}], "formation_energy_with_fermi_level_at_valence_band_top_eV": {"+2": 1.95, "+1": null, "0": 2.19, "-1": 3.54}, "formation_energy_with_fermi_level_in_mid_gap_eV": 0.27, "growth_for_these_energies": {"favours_the_defect": "most", "chemical_potentials_from_elements_at_0_K_eV": {"Al": -6.7, "Si": -7.18}, "in_equilibrium_with": ["O₂ gas at 1000 K and 1 bar", "solid Lu₃Al₅O₁₂ from the Materials Project", "solid Lu₂SiO₅ from the Materials Project"]}, "unpaired_electrons": {"+2": 1, "+1": 0, "0": 1, "-1": 0}, "capture_of_a_carrier": {"charge_before": 0, "captures": "electron", "zero_phonon_line_eV": 5.19, "relaxation_energy_eV": 0.89, "mean_phonon_energy_meV": 63, "huang_rhys_factor": 14.0, "classical_barrier_to_nonradiative_capture_eV": 5.18, "emission_peak_if_radiative_eV": 4.3, "emission_width_at_300_K_eV": 0.61}}, "ground_state": {"method": "r²SCAN", "program": "our DFT code", "energy_above_hull_meV_per_atom": 0, "magnetic_order": "none"}, "notes_on_the_results": {"notes": ["Aligned by the mean electrostatic potential, HSE06's valence-band top lies 0.88 eV below r²SCAN's, and its conduction-band bottom 0.34 eV above r²SCAN's, whose gap is 5.31 eV with the supercell's settings. Unless it is said below, a deep level stays put while those edges move, so its depth changes by that edge's shift.", "With r²SCAN, VASP also relaxed the states that are stable or nearly so in a larger supercell, of 132 atoms whose images lie 12.6 Å apart, and corrected them likewise. That changed their energies by +0.02 eV at +2, +0.02 eV at +1, +0.01 eV at 0 and +0.02 eV at −1. The results include those changes, while the structures, the relaxation that follows a capture and any other state's energy are the first cell's. Counting from the valence-band top, the first cell alone gave (+2/0) at 0.13 eV; (0/−1) at 1.34 eV. Not all of that is settled.", "At a charge of −1, it has 4 O at 1.74 Å, where Si had 4 O at 1.63 Å. At a charge of 0, with one unpaired electron and 51% of the atoms' spin on one O, it has 4 O at 1.73 to 1.77 Å, where Si had 4 O at 1.63 Å. At a charge of +2, with one unpaired electron and 61% of the atoms' spin on three O, it has 5 O at 1.69 to 2.05 Å, where Si had 4 O at 1.63 Å, and lies 0.6 Å off the site, and one O atom has moved 1.2 Å off its site.", "At a charge of 0 the defect can capture an electron from the conduction-band bottom, which frees 5.19 eV. The atoms then move, by 2.1 amu^½ Å in mass-weighted distance, and give 0.89 eV to phonons, so the emission peaks at 4.30 eV. Of that relaxation, 0.40 eV is the correction for the cell's size, mostly for the ions' polarisation beyond it. The motion and its forces are only those within the cell. By the forces that set off that motion, the phonons' mean energy is 63 meV, and so the Huang–Rhys factor is 14. That makes the band 0.56 eV wide at half its height in the cold, and 0.61 eV at 300 K. The two states' parabolas cross 5.2 eV up, which is the classical barrier to capture without light. Any error in HSE06's gap passes into these energies. Stiff modes rule the phonons' mean energy, so the Huang–Rhys factor is a lower bound. In our tests in GaN, this method's emission peaks were 0.15 to 0.9 eV too low.", "The closed shell at a charge of +1 came out unstable beside a stable open one, from whose structure it wasn't started. So a lower form or spin of it may have been missed, and its energy and levels aren't settled.", "These numbers aren't settled, and are only for information. The charges that came out stable are +2, 0 and −1. With the Fermi level at the valence-band top, the formation energy came out at 2.35 eV at a charge of +1. Counted from the valence-band top, the runs put the level (+2/0) at 0.12 eV.", "With the Fermi level at the valence-band top, the formation energy is 3.67 eV at a charge of +3. By these runs that charge is never stable, and in a larger cell the defect may not keep it.", "O₂ is taken as no richer than at 1000 K and 1 bar, and all else is at 0 K. With the Fermi level less than 3.00 eV below the conduction-band bottom its energy is below zero, so it would form until it had pushed the Fermi level back.", "Its structure at a charge of +1 isn't described here, and may differ by bonds that are broken or made. Only the nearest neighbours are listed, so longer bonds may be left out. HSE06 often makes so wide a gap too narrow, by a few tenths of an eV or, in the widest, by over 2 eV, so levels may lie further from one edge or both than is given, and one just inside the true gap may be missed. The edges' error also passes into the formation energies of charged states, and of those with a shallow or localised carrier."]}, "run_times": {"this_property": ["Our DFT code, r²SCAN single point (11 atoms, 75 k-points): 6 s on 4 vCPUs (Intel Xeon 6975P-C).", "Our DFT code, HSE06 single point with band energies (11 atoms, 36 k-points, bands at 4 k-points): 41 s on 16 vCPUs (AMD EPYC).", "Our DFT code, r²SCAN single point with band energies (11 atoms, 144 k-points, bands at 4 k-points): 12 s on 4 vCPUs (AMD EPYC).", "Our DFT code, r²SCAN DFPT Γ-point phonons, permittivity and Born charges with their ground state (11 atoms, 75 k-points, further k-points of its own for the field's response): 27 s on 16 vCPUs (AMD EPYC).", "pydefect, finite-size charge corrections, 33 runs: 1 to 3 s each on 4 vCPUs, summing to 76 s.", "Its runs, timed or not, include those on the perfect crystal, and any on an element, but not those behind its hull of competing phases."]}}